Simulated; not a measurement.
{"formula": "Ni3Pt4Cu", "space_group": "Pmma", "property": "Bader charges", "method": {"name": "r²SCAN, with Bader's analysis of the density", "program": "our DFT code", "known_error": "In our tests on over 100 crystals, our DFT code's and VASP's mean charges of an element differed by 0.01 e in the median, and by about 0.3 e at most, in perchlorates, where our DFT code's match a calculation with all the electrons."}, "notes": ["A Bader charge is not an oxidation state: in a salt it's usually smaller, and in an alloy it also counts how the atoms share the space.", "Our own script averages the atoms' charges, and gives any maximum of the density on a bond between two like atoms of a non-metal or metalloid to those atoms.", "Electrons between the atoms, as in an electride, count as an atom's unless the density has a maximum there.", "The values leave out spin–orbit coupling.", "The remaining notes are on the crystal's structure and ground state.", "r²SCAN can give a metal moments that are too large, or that the real one lacks, and can choose the wrong order."], "values": {"mean_charges_e": {"Ni": 0.44, "Pt": -0.42, "Cu": 0.39}, "mean_basin_volumes_Å3": {"Ni": 9.9, "Pt": 16.6, "Cu": 9.9}}, "structure": {"cell": {"a": 8.667, "b": 5.454, "c": 4.477}, "sites": [["Ni", "2a", 0, 0, 0], ["Ni", "2e", 0.25, 0, 0.3661], ["Ni", "2f", 0.25, 0.5, 0.3676], ["Pt", "4h", 0, 0.249, 0.5], ["Pt", "4k", 0.25, 0.2487, 0.8747], ["Cu", "2b", 0, 0.5, 0]], "relaxed_in": "r²SCAN", "starting_structure": "a calculated one from the Alexandria database"}, "ground_state": {"method": "r²SCAN", "program": "our DFT code", "energy_above_hull_meV_per_atom": 33, "magnetic_order": "ferromagnetic"}, "run_times": {"this_property": ["Our DFT code, r²SCAN single point with Bader charges (16 atoms, 450 k-points, spin-polarised): 3.2 min on 16 vCPUs (Intel Xeon)."]}}